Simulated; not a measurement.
{"formula": "Ca2AuAs", "space_group": "Amm2", "property": "band gap", "method": {"name": "HSE06, without phonons or spin–orbit coupling, but for the values that name the coupling", "program": "dft", "known_error": "In our tests HSE06 closed several narrow gaps, of up to 0.3 eV, and an optical one of 0.75 eV. A zero can also be false where the real crystal has a lower symmetry."}, "caution": "The crystal's structure or ground state is in some doubt; see the notes after the results.", "structure": {"cell": {"a": 4.369, "b": 4.051, "c": 11.002}, "sites": [["Ca", "2a", 0, 0, 0], ["Ca", "2b", 0.5, 0, 0.2766], ["Au", "2a", 0, 0, 0.7229], ["As", "2b", 0.5, 0, 0.5537]], "relaxed_in": "r²SCAN+rVV10", "starting_structure": "a calculated one from the Alexandria database"}, "values": {"band_gap_eV": 0.0, "band_gap_with_spin_orbit_eV": 0.0}, "ground_state": {"method": "r²SCAN+rVV10", "program": "dft", "energy_above_hull_meV_per_atom": 65, "band_gap_eV": 0.0, "band_gap_with_spin_orbit_eV": 0.0, "magnetic_order": "none"}, "notes_on_the_results": {"notes": ["The bands touch, cross or nearly do, so any gap is under 0.05 eV.", "The band edges aren't followed once the gap has closed, so how far the bands overlap or have crossed is unknown.", "When HSE06 is made self-consistent with spin–orbit coupling, any gap is still under 0.05 eV.", "The remaining notes are on the crystal's structure and ground state.", "Another structure of this formula, one from the Materials Project in space group Fm-3m, lies 11 meV per atom below the crystal.", "The ground state's bands, in r²SCAN+rVV10, touch or overlap only slightly, and that functional can close a real gap."]}, "run_times": {"this_property": ["HSE06 single point with band energies (4 atoms, 162 k-points, bands at 7 k-points): 20 s on 16 vCPUs (Intel Xeon).", "HSE06+SOC single point with band energies (4 atoms, 162 k-points, bands at 2 k-points): 4.7 min on 16 vCPUs (Intel Xeon).", "Together these used 80 vCPU-minutes."]}}